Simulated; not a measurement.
{"formula": "BaNiH6", "space_group": "R-3m", "property": "refractive index and optical absorption", "method": {"name": "r²SCAN by independent particles, moved to HSE06's gap, without excitons, local fields, phonons or spin–orbit coupling", "program": "dft", "known_error": "In our tests on 54 crystals with direct gaps over 1.2 eV, it missed the refractive index measured below the gap by 3% on average, while Abbe numbers were about a quarter too high, and absorption near the edge was often only half the measured."}, "notes": ["The onsets share the error of HSE06's gap. In our tests on eight compounds of Cr, Fe, Co or Ni without moments, HSE06's gap was always wider than the measured one, by 0.5 to 2.3 eV, about as much as it lay above plain r²SCAN's.", "Coordinates of k are in the reciprocal axes of the conventional cell.", "The remaining notes are on the crystal's structure and ground state.", "The gap in r²SCAN is typically 20 to 30% too narrow, by our tests."], "structure": {"cell": {"a": 4.977, "c": 12.229}, "sites": [["Ba", "3a", 0, 0, 0], ["Ni", "3b", 0, 0, 0.5], ["H", "18h", 0.1432, 0.8568, 0.4322]], "relaxed_in": "r²SCAN", "starting_structure": "a calculated one from the Alexandria database"}, "values": {"refractive_index_at_long_wavelengths": 2.09, "electronic_permittivity": 4.35, "refractive_index_at_589_nm": 2.2, "refractive_index_at_589_nm_by_polarisation": {"across c": 2.19, "along c": 2.22}, "birefringence_at_long_wavelengths": 0.022, "birefringence_at_589_nm": 0.032, "abbe_number": 12, "onset_of_direct_absorption_at_1_per_μm_eV": 3.48, "onset_above_band_gap_eV": 0.28, "onset_of_direct_absorption_at_10_per_μm_eV": 3.59, "direct_absorption_at_589_nm_per_μm": 0, "efficiency_of_an_ideal_solar_cell_0.5_μm_thick_by_direct_absorption_percent": 1.2}, "ground_state": {"method": "r²SCAN", "program": "dft", "energy_above_hull_meV_per_atom": 0, "magnetic_order": "none"}, "notes_on_the_results": {"notes": ["Every transition is moved up by 0.60 eV, which makes the least direct gap 3.48 eV, as in HSE06. The band gap in HSE06 is 3.20 eV, and without phonons nothing is absorbed between the two.", "The transition across r²SCAN's least direct gap, at the zone-boundary point k = (0, 0.5, 1), is allowed: its Kane energy 2|p|²/m is 2.78 eV, as a mean over polarisations (2.2 across c and 3.9 along c).", "Up to 10 eV, the mean ε₂, smoothed by 0.1 eV, has peaks of 5.2 at 5.1 eV and 4.7 at 9.0 eV."]}, "run_times": {"this_property": ["HSE06 single point with band energies (8 atoms, 5×5×5 k-mesh, bands at 1 k-point): 9 s on 16 vCPUs (AMD EPYC).", "r²SCAN single point with independent-particle optics (8 atoms, 6×6×6 k-mesh, 49 bands, k·p interpolation between the k-points): 21 s on 4 vCPUs (Intel Xeon).", "r²SCAN single point with independent-particle optics (8 atoms, 6×6×6 k-mesh, 1 k-point for the optics, 23 empty bands): 6 s on 4 vCPUs (Intel Xeon).", "Together these used 4.2 vCPU-minutes."]}}